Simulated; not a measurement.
{"material": "amorphous SiO₂/largely crystalline HfO₂ with an oxide layer of 75% Nb and 25% Ba", "family": "dipole layers between amorphous silica and largely crystalline hafnia", "design": {"dopant": "Nb", "codopant": "Ba", "share": 25}, "added_cations_1e14_per_cm2": {"Ba": 1.81, "Nb": 5.44}, "method": "Learned potentials made this structure. NEP89 quenched the two films, and PET-MAD relaxed them, and then, with every mass set to 25 u, melted the middle of the stack at 5000 K, held it at 3200 K for 4.5 ps, cooled it to 1400 K in 9 ps and then to 100 K, and relaxed it. r²SCAN at 500 eV (PAW, Γ point, dipole correction) then relaxed it for up to 12 steps, towards 0.12 eV/Å. Atoms tagged 0 stayed where the potentials put them, and those tagged 2 moved as one body. The undoped stacks' and crystalline oxides' values were calculated beforehand in the DFT code, with the same PAW files. A threshold shift is the vacuum step of a blank, which is the same stack with a layer of HfO₂, less this stack's.", "check_against_measurements": "This method missed its check: for six elements, differences between mean shifts were 0.32 V off, where 0.25 was allowed and predicting no change gives 0.44. That supports a large change's direction, and not its size. The other quantities are unchecked. No measured shift was compared for Ba. No measured shift was compared for Nb.", "limits": "There is no silicon channel, gate metal or fixed charge, and the layer was put at the interface by hand. The potentials have no explicit long-range electrostatics. PET-MAD's energies favour large dipoles more than r²SCAN's do, so it probably exaggerates differences between layers. The slab's free faces can set its gap. The melt's height is fixed by an assumed volume for each oxide, which the added thickness mostly repeats.", "note": "This is one small glass. Its step scatters from glass to glass by 0.6 to 1.2 V, depending on the layer, so only the mean of many is a prediction. A state's shares are as the DFT code divides it among the atoms, and another division would give other shares.", "zero_of_the_shifts": "The blank only adds HfO₂ to HfO₂, which should shift nothing, yet its vacuum step lies 0.26 ± 0.05 V from that of the stack with no layer, for an unknown cause. So the zero of these shifts is unsure by about that much, and those from the blank were mostly more negative than the measured ones.", "threshold_shift_of_all_cells_V": {"mean": -0.672, "standard_error": 0.066, "cells": 127, "mean_from_the_stack_with_no_layer": -0.406}, "r2SCAN": {"vacuum_step_hafnia_less_silica_eV": -0.418, "slab_gap_eV": 3.472, "highest_filled_state_shares": {"O": 0.96, "Si": 0.0, "Hf": 0.04, "Nb": 0.01, "Ba": 0.0}, "lowest_empty_state_shares": {"O": 0.34, "Si": 0.01, "Hf": 0.03, "Nb": 0.61, "Ba": 0.0}, "threshold_shift_V": -0.811, "largest_force_left_eV_per_angstrom": 0.075, "dopants": {"Ba": {"effective_coordination_number": 5.16, "oxygen_bond_angstrom": 2.708, "share_of_its_oxygens_on_Si": 0.18, "share_of_its_oxygens_on_Hf": 0.73}, "Nb": {"effective_coordination_number": 4.65, "oxygen_bond_angstrom": 1.922, "share_of_its_oxygens_on_Si": 0.11, "share_of_its_oxygens_on_Hf": 0.75}}, "Si_O_Si_bridges": 46, "oxygens_on_one_Si": 4, "O_O_bonds": 0}, "structure_from_the_learned_potentials": {"cell_angstrom": [10.5, 10.5, 30.0], "elements": "O Si O O Si Si O O O O O Si O Si O Si O O Si O O O O Si Si O Si O Si O Si O O O Si Si O O Si O O O Si O Si O Si Si Si O O O Si Si O O O Si O O O O O O O Si O O O O O O O O O Hf Hf O O O O O O O O Hf O O O O O O O Hf O O O O O O Hf Hf O O O O Hf O Hf Hf O O O Hf Hf O O O O Hf O O O Hf O Hf O O O Hf Hf Hf O Hf O Hf O Hf Hf Hf Hf O O Hf O O O O O Nb O O O O O O Nb Ba O Nb O Nb O O O Nb Ba O Nb", "tags": "1000001100100110001011011011110010101011100100010011000011100010000010102122111222221221122212122111122111111221111212211121222222222211112211111111111111111111111111111", "positions_angstrom": [[8.299, 9.472, 9.747], [5.124, 1.172, 6.328], [5.323, 3.706, 8.666], [8.865, 1.651, 6.03], [7.66, 2.62, 6.549], [10.136, 1.412, 7.001], [7.468, 1.218, 12.594], [3.62, 1.067, 10.196], [8.237, 4.099, 6.297], [4.528, 6.225, 8.672], [0.061, 8.531, 12.283], [8.641, 9.618, 8.157], [7.549, 8.554, 5.306], [7.768, 2.176, 11.33], [2.601, 2.633, 12.057], [0.167, 6.698, 8.692], [8.772, 8.165, 7.455], [3.753, 8.69, 9.133], [2.986, 10.132, 9.58], [9.89, 0.076, 7.879], [10.165, 4.15, 10.341], [4.808, 0.804, 13.153], [0.75, 8.021, 7.895], [9.727, 7.311, 11.646], [1.285, 9.641, 12.291], [2.434, 0.303, 8.191], [7.236, 8.708, 10.717], [8.13, 7.7, 11.662], [2.747, 2.448, 10.451], [3.213, 3.9, 9.867], [5.025, 7.752, 8.716], [9.002, 6.321, 5.487], [6.41, 2.043, 10.419], [10.246, 2.674, 8.029], [1.281, 2.161, 12.918], [6.013, 2.256, 8.862], [0.737, 0.679, 12.501], [3.163, 4.462, 7.268], [10.27, 2.667, 9.656], [1.714, 6.604, 14.72], [6.336, 9.573, 11.737], [3.552, 1.296, 5.947], [1.809, 5.321, 6.966], [2.151, 9.258, 13.604], [9.44, 5.14, 6.515], [1.423, 5.681, 8.519], [2.34, 0.419, 6.582], [9.672, 4.266, 11.895], [8.935, 7.883, 5.847], [7.305, 10.165, 7.433], [2.014, 9.612, 10.805], [0.104, 3.293, 12.816], [4.047, 4.688, 8.66], [1.264, 8.144, 6.346], [5.156, 1.198, 7.965], [0.493, 4.634, 6.246], [6.211, 7.847, 9.815], [6.297, 0.132, 13.014], [9.087, 1.809, 10.41], [9.471, 5.82, 7.993], [0.996, 1.225, 6.176], [10.416, 8.448, 5.443], [9.725, 5.83, 12.366], [2.024, 6.709, 6.1], [6.22, 2.295, 5.837], [6.49, 9.203, 6.385], [7.465, 2.416, 8.153], [5.609, 8.139, 7.24], [10.262, 7.132, 10.153], [2.268, 9.375, 6.059], [1.23, 2.081, 9.994], [5.518, 10.246, 5.65], [4.415, 5.092, 24.644], [6.968, 3.294, 19.698], [6.899, 10.34, 22.877], [8.374, 3.341, 24.263], [6.693, 6.852, 20.384], [1.815, 3.359, 18.405], [5.048, 2.182, 18.346], [1.649, 3.338, 22.878], [4.417, 8.59, 24.641], [6.896, 3.342, 22.881], [9.622, 3.349, 22.676], [4.417, 1.591, 24.641], [9.074, 1.246, 17.371], [5.784, 5.092, 23.171], [4.375, 10.343, 22.684], [5.488, 5.397, 15.906], [5.708, 5.149, 21.116], [1.65, 6.838, 22.88], [1.975, 1.586, 24.691], [9.669, 1.593, 24.63], [5.45, 1.488, 21.038], [0.536, 5.088, 23.163], [6.6, 10.454, 17.733], [7.229, 8.592, 24.692], [1.974, 5.085, 24.693], [1.645, 6.906, 19.536], [6.654, 7.811, 16.32], [4.568, 8.657, 17.723], [4.867, 3.371, 20.212], [0.539, 8.587, 23.16], [4.371, 6.843, 22.685], [3.092, 8.69, 20.667], [4.615, 6.858, 19.546], [3.052, 4.587, 20.615], [5.649, 9.59, 16.251], [0.536, 5.054, 21.109], [4.438, 10.182, 20.575], [0.54, 1.587, 23.16], [7.23, 1.59, 24.691], [1.371, 1.054, 16.95], [5.804, 8.716, 21.03], [7.277, 1.679, 18.357], [8.687, 3.529, 20.657], [1.975, 8.589, 24.691], [0.544, 1.843, 21.064], [6.898, 6.84, 22.881], [1.652, 10.338, 22.875], [5.055, 6.652, 17.481], [9.288, 8.988, 16.574], [9.751, 6.729, 18.366], [9.668, 5.093, 24.637], [2.645, 8.439, 18.454], [9.67, 8.589, 24.632], [8.375, 6.839, 24.264], [4.37, 3.346, 22.686], [9.622, 6.842, 22.676], [7.228, 5.09, 24.694], [3.12, 3.337, 24.27], [8.376, 10.339, 24.261], [5.787, 1.59, 23.17], [9.625, 10.341, 22.676], [3.122, 10.337, 24.267], [8.381, 8.252, 20.338], [3.185, 6.592, 20.843], [0.285, 8.566, 21.148], [10.089, 6.804, 20.371], [3.121, 6.837, 24.27], [5.788, 8.591, 23.169], [3.006, 1.735, 18.002], [3.002, 6.822, 17.123], [4.865, 4.665, 18.263], [9.338, 9.99, 20.613], [6.598, 9.875, 14.395], [1.974, 2.106, 14.366], [3.499, 2.932, 16.354], [4.359, 8.111, 15.043], [4.176, 0.501, 15.877], [5.304, 3.666, 16.665], [3.074, 2.162, 20.106], [8.386, 1.183, 20.108], [6.998, 2.961, 16.786], [8.806, 6.218, 15.768], [10.048, 3.58, 19.334], [7.001, 6.687, 18.447], [1.41, 3.357, 20.245], [6.689, 6.708, 14.061], [8.129, 3.686, 11.922], [2.505, 8.099, 15.203], [1.582, 8.942, 16.748], [10.388, 10.495, 17.265], [0.091, 9.975, 19.014], [5.187, 3.083, 14.578], [3.27, 10.411, 18.864], [3.9, 1.805, 14.561], [0.903, 5.114, 16.797], [8.373, 5.555, 20.666], [8.467, 7.353, 17.097]]}, "structure_after_r2SCAN": {"cell_angstrom": [10.5, 10.5, 30.0], "elements": "O Si O O Si Si O O O O O Si O Si O Si O O Si O O O O Si Si O Si O Si O Si O O O Si Si O O Si O O O Si O Si O Si Si Si O O O Si Si O O O Si O O O O O O O Si O O O O O O O O O Hf Hf O O O O O O O O Hf O O O O O O O Hf O O O O O O Hf Hf O O O O Hf O Hf Hf O O O Hf Hf O O O O Hf O O O Hf O Hf O O O Hf Hf Hf O Hf O Hf O Hf Hf Hf Hf O O Hf O O O O O Nb O O O O O O Nb Ba O Nb O Nb O O O Nb Ba O Nb", "tags": "1000001100100110001011011011110010101011100100010011000011100010000010102122111222221221122212122111122111111221111212211121222222222211112211111111111111111111111111111", "positions_angstrom": [[8.333, 9.467, 9.739], [5.124, 1.172, 6.328], [5.323, 3.706, 8.666], [8.865, 1.651, 6.03], [7.66, 2.62, 6.549], [10.136, 1.412, 7.001], [7.559, 1.213, 12.54], [3.645, 1.054, 10.179], [8.237, 4.099, 6.297], [4.528, 6.225, 8.672], [0.086, 8.532, 12.299], [8.641, 9.618, 8.157], [7.549, 8.554, 5.306], [7.809, 2.198, 11.303], [2.629, 2.626, 12.026], [0.167, 6.698, 8.692], [8.772, 8.165, 7.455], [3.753, 8.69, 9.133], [2.983, 10.128, 9.581], [9.89, 0.076, 7.879], [10.235, 4.144, 10.342], [4.902, 0.777, 13.071], [0.75, 8.021, 7.895], [9.779, 7.306, 11.652], [1.327, 9.631, 12.299], [2.434, 0.303, 8.191], [7.275, 8.682, 10.686], [8.174, 7.669, 11.612], [2.766, 2.432, 10.429], [3.215, 3.897, 9.856], [5.025, 7.752, 8.716], [9.002, 6.321, 5.487], [6.431, 2.07, 10.414], [10.246, 2.674, 8.029], [1.34, 2.144, 12.929], [6.013, 2.256, 8.862], [0.775, 0.669, 12.515], [3.163, 4.462, 7.268], [10.306, 2.665, 9.653], [1.975, 6.527, 14.524], [6.388, 9.576, 11.668], [3.552, 1.296, 5.947], [1.809, 5.321, 6.966], [2.265, 9.237, 13.538], [9.44, 5.14, 6.515], [1.423, 5.681, 8.519], [2.34, 0.419, 6.582], [9.734, 4.257, 11.896], [8.935, 7.883, 5.847], [7.305, 10.165, 7.433], [2.0, 9.613, 10.781], [0.155, 3.275, 12.816], [4.047, 4.688, 8.66], [1.264, 8.144, 6.346], [5.156, 1.198, 7.965], [0.493, 4.634, 6.246], [6.236, 7.831, 9.788], [6.392, 0.132, 12.944], [9.11, 1.815, 10.372], [9.471, 5.82, 7.993], [0.996, 1.225, 6.176], [10.416, 8.448, 5.443], [9.798, 5.823, 12.356], [2.024, 6.709, 6.1], [6.22, 2.295, 5.837], [6.49, 9.203, 6.385], [7.465, 2.416, 8.153], [5.609, 8.139, 7.24], [10.301, 7.14, 10.153], [2.268, 9.375, 6.059], [1.26, 2.053, 9.958], [5.518, 10.246, 5.65], [4.713, 5.15, 24.436], [7.268, 3.349, 19.457], [7.198, 10.399, 22.669], [8.673, 3.399, 24.056], [6.976, 6.893, 20.193], [2.115, 3.41, 18.218], [5.334, 2.198, 18.125], [1.948, 3.396, 22.67], [4.715, 8.648, 24.433], [7.195, 3.4, 22.673], [9.92, 3.408, 22.468], [4.716, 1.649, 24.434], [9.324, 1.23, 17.167], [6.083, 5.15, 22.963], [4.673, 10.401, 22.476], [5.694, 5.393, 15.746], [6.008, 5.183, 20.912], [1.948, 6.896, 22.672], [2.273, 1.644, 24.484], [9.968, 1.651, 24.422], [5.762, 1.533, 20.818], [0.834, 5.146, 22.955], [6.856, 10.453, 17.629], [7.527, 8.65, 24.484], [2.272, 5.144, 24.485], [1.906, 6.953, 19.344], [6.855, 7.819, 16.159], [4.787, 8.662, 17.552], [5.166, 3.43, 20.013], [0.837, 8.645, 22.953], [4.669, 6.901, 22.478], [3.378, 8.725, 20.482], [4.87, 6.877, 19.372], [3.35, 4.634, 20.421], [5.887, 9.618, 16.151], [0.849, 5.127, 20.906], [4.722, 10.232, 20.38], [0.838, 1.645, 22.952], [7.528, 1.648, 24.483], [1.631, 1.064, 16.831], [6.088, 8.771, 20.826], [7.563, 1.703, 18.172], [8.973, 3.565, 20.451], [2.273, 8.647, 24.484], [0.85, 1.912, 20.847], [7.197, 6.899, 22.674], [1.95, 10.396, 22.667], [5.294, 6.649, 17.332], [9.514, 8.992, 16.355], [9.998, 6.756, 18.153], [9.966, 5.151, 24.429], [2.867, 8.497, 18.288], [9.968, 8.648, 24.424], [8.674, 6.897, 24.057], [4.668, 3.404, 22.478], [9.92, 6.9, 22.468], [7.526, 5.149, 24.486], [3.418, 3.395, 24.062], [8.674, 10.397, 24.054], [6.085, 1.648, 22.962], [9.924, 10.4, 22.468], [3.42, 10.395, 24.06], [8.654, 8.293, 20.119], [3.44, 6.638, 20.67], [0.562, 8.622, 20.936], [10.36, 6.847, 20.157], [3.42, 6.895, 24.062], [6.086, 8.649, 22.962], [3.275, 1.755, 17.84], [3.225, 6.865, 16.921], [5.128, 4.664, 18.092], [9.61, 10.02, 20.411], [6.783, 9.872, 14.287], [2.082, 2.11, 14.344], [3.722, 2.968, 16.188], [4.58, 8.114, 14.84], [4.39, 0.527, 15.801], [5.572, 3.648, 16.483], [3.377, 2.202, 19.92], [8.708, 1.256, 19.917], [7.28, 2.969, 16.579], [9.012, 6.218, 15.577], [10.334, 3.684, 19.13], [7.254, 6.693, 18.259], [1.709, 3.419, 20.052], [6.734, 6.735, 13.901], [8.183, 3.701, 11.89], [2.741, 8.009, 15.091], [1.797, 8.955, 16.576], [10.649, 10.486, 17.04], [0.329, 9.976, 18.793], [5.401, 3.03, 14.433], [3.523, 10.441, 18.696], [4.04, 1.812, 14.485], [1.056, 5.083, 16.62], [8.659, 5.601, 20.476], [8.695, 7.367, 16.895]]}, "run_times": ["melt and quench of 2 cells with the learned potential PET-MAD, 64 runs (169 atoms): 2,236 to 5,344 s each on 4 vCPUs (AMD EPYC, Intel Xeon).", "r²SCAN relaxation, 127 runs (169 atoms): 127 to 1,087 s each on 16 vCPUs (AMD EPYC, Intel Xeon).", "HSE06 single point, 4 runs (169 atoms): 777 to 958 s each on 16 vCPUs (Intel Xeon)."]}